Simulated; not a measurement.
{"formula": "Nb2O5", "space_group": "C2/c", "property": "a dopant's or impurity's charge states, levels and formation energy", "of": {"defect": "P on O's site", "site": ["O", "4e", 0, 0.1056, 0.25]}, "series": ["Guests on O's site in Nb2O5 (C2/c)", "P on O's site in different crystals"], "results": {"r²SCAN": {"method": {"name": "r²SCAN supercell at one k-point, searched from several starting structures in PBEsol, corrected for its size, and set against HSE06's band edges, with the energies of the states that are stable or nearly so from a larger supercell of 168 atoms", "program": "VASP 6.6.1 for the supercells and the alignment of the band edges, and our DFT code for the host's permittivities, gap in HSE06 and competing phases, with our own scripts for the search, the relaxations and the size correction", "known_error": "As it's run here, 23 levels of single acceptors were 0.20 eV from measured ones on average, or 48% of their mean depth, and mostly too deep. It gave no value for 1 more, which may be the harder ones. The tests of the method as it's run here weren't blind: the calculation, and our rules for which values count, were refined after results on those cases had been seen, though nothing was fitted to them. With earlier builds and no larger supercell, a blind test missed our pass mark on 15 acceptors, whose depths were 0.20 eV from measured ones on average (75% of the mean depth), and mostly too large. Formation energies were checked only for 8 interstitial 3d metals in Si, and were 0.43 eV (16%) from measured ones on average, and mostly too low.", "formation_energies": "They are VASP's, all raised by 0.16 eV, which is our DFT code's difference from it on single points at a charge of +7, each with its own elements. That is because VASP's PAW files here are lighter."}, "values": {"host_band_gap_in_HSE06_eV": 4.06, "stable_charges": [7, 5, 4, -1], "further_charges_may_be_stable": true, "transition_levels": [{"charges": "+7/+5", "above_valence_band_eV": 3.11, "below_conduction_band_eV": 0.95}, {"charges": "+5/+4", "rests_on": "the carrier's orbital in the distorted cell without it, which avoids self-interaction", "above_valence_band_eV": 3.19, "below_conduction_band_eV": 0.87, "kind": "electron localised at the defect"}, {"charges": "+4/-1", "rests_on": "the carrier's orbital in the distorted cell without it, which avoids self-interaction", "below_conduction_band_eV": 0.72}], "formation_energy_with_fermi_level_at_valence_band_top_eV": {"+7": -18.54, "+5": -12.32, "+4": -9.12, "+3": -5.54, "+2": -2.26, "+1": 1.21, "0": 4.57, "-1": 7.56}, "formation_energy_with_fermi_level_in_mid_gap_eV": -4.32, "growth_for_these_energies": {"favours_the_defect": "most", "chemical_potentials_from_elements_at_0_K_eV": {"P": -1.0, "O": -3.19}, "in_equilibrium_with": ["solid Nb₉O₂₁(PO₄) from the Materials Project", "solid Nb₁₂O₂₉ from the Materials Project"]}, "unpaired_electrons": {"+7": 0, "+5": 0, "+4": 1, "-1": 0}, "capture_of_a_carrier": {"charge_before": -1, "captures": "hole", "zero_phonon_line_eV": 3.0, "relaxation_energy_eV": 0.92, "mean_phonon_energy_meV": null, "huang_rhys_factor": null, "classical_barrier_to_nonradiative_capture_eV": null, "emission_peak_if_radiative_eV": 2.07, "emission_width_at_300_K_eV": null}}, "bader_charges": {"method": "Bader's partition of r²SCAN's density in our DFT code, on VASP's structures and spins, in units of e. They are usually much smaller than formal charges.", "by_the_cell's_charge": {"+7": {"guest": 3.91, "atom_that_it_replaces": -1.13, "nearest_neighbours": [{"element": "O", "count": 4, "mean_charge": -1.47, "in_the_perfect_crystal": -1.09}]}, "+5": {"guest": 2.41, "atom_that_it_replaces": -1.13, "nearest_neighbours": [{"element": "O", "count": 3, "mean_charge": -1.43, "in_the_perfect_crystal": -1.08}]}, "−1": {"guest": -0.81, "atom_that_it_replaces": -1.13, "nearest_neighbours": [{"element": "Nb", "count": 2, "mean_charge": 2.54, "in_the_perfect_crystal": 2.88}, {"element": "O", "count": 2, "mean_charge": -1.09, "in_the_perfect_crystal": -1.08}]}}}, "second_code": {"method": "Our DFT code repeated the stable states in r²SCAN as single points on VASP's structures and spins, with its own PAW files and its own energies of the elements. It then searched each for a lower electronic state, with the spin free and the atoms held. The structures, the band edges, any change in a larger supercell and any hydrogen-like estimate are taken from the first calculation, so those aren't checked. For a localised carrier only the closed shell at its structure was repeated, since its energy is taken from that.", "levels_above_valence_band": {"(+5/+4)": {"VASP_eV": 3.19, "dft_eV": 3.28, "difference_as_percent_of_the_gap": 2.1}, "(+4/−1)": {"dft_eV": 3.3, "difference_as_percent_of_the_gap": -0.9}}, "formation_energy_from_the_elements_in_mid_gap": {"VASP_eV": -2.29, "dft_eV": -2.13, "difference_as_percent": 7.1}, "search_by_charge": {"+7": "It found no state more than 0.05 eV lower.", "+5": "It found no state more than 0.05 eV lower.", "−1": "It found no state more than 0.05 eV lower."}}}, "HSE06": {"method": {"name": "HSE06 supercell at one k-point, with the atoms relaxed from where r²SCAN left them after a search in PBEsol, and corrected for its size, with r²SCAN's changes of energy in a larger supercell of 168 atoms", "program": "Our DFT code, after the semilocal runs in VASP 6.6.1, with our own scripts for the search, the relaxations and the size correction", "known_error": "As it's run here, 22 levels of single acceptors were 0.12 eV from measured ones on average, or 29% of their mean depth. It gave no value for 2 more, which may be the harder ones. The tests of the method as it's run here weren't blind: the calculation, and our rules for which values count, were refined after results on those cases had been seen, though nothing was fitted to them."}, "values": {"host_band_gap_eV": 4.08, "stable_charges": null, "transition_levels": [{"charges": "+7/+4", "above_valence_band_eV": null, "below_conduction_band_eV": null}, {"charges": "+4/-1", "above_valence_band_eV": 3.42, "below_conduction_band_eV": 0.66}]}}, "DD-RSH-CAM": {"method": {"name": "DD-RSH-CAM supercell at one k-point, with the atoms relaxed from where r²SCAN left them after a search in PBEsol, and corrected for its size, with r²SCAN's changes of energy in a larger supercell of 168 atoms", "program": "Our DFT code, after the semilocal runs in VASP 6.6.1, with our own scripts for the search, the relaxations and the size correction", "known_error": "As it's run here, 20 levels of single acceptors were 0.53 eV from measured ones on average, or 122% of their mean depth, and mostly too deep. We count that as a miss. It gave no value for 4 more, which may be the harder ones. The tests of the method as it's run here weren't blind: the calculation, and our rules for which values count, were refined after results on those cases had been seen, though nothing was fitted to them."}, "values": {"host_band_gap_eV": 4.82, "stable_charges": null, "transition_levels": [{"charges": "+7/+4", "above_valence_band_eV": null, "below_conduction_band_eV": null}, {"charges": "+4/-1", "above_valence_band_eV": null, "below_conduction_band_eV": null}]}}}, "formation_energy_from_the_elements_in_mid_gap": {"about": "The guest comes from its element at 0 K, and any atom that it replaces returns to its own, so no compound limits their chemical potentials. The Fermi level is in the middle of HSE06's gap, and each method has its own lowest charge there. The elements have r²SCAN's structures and magnetic orders in each method, but for weak moments and moves worth under 0.05 eV, and any change that r²SCAN found in a larger supercell is added in each. Unless it's noted otherwise, the r²SCAN and rev-vdW-DF2 values are VASP's, shifted by our DFT code's difference from it on single points in r²SCAN. The HSE06 value comes from the same code and supercells as its levels, with no dispersion forces. The rev-vdW-DF2 value comes from single points in VASP on r²SCAN's structures and spins, at each charge within 0.5 eV of the lowest in r²SCAN. HSE06's and rev-vdW-DF2's formation energies haven't been checked against measurements.", "r²SCAN": {"program": "VASP, shifted towards our DFT code", "charge": 7, "energy_eV": -2.13}, "HSE06": {"program": "our DFT code", "charge": 7, "energy_eV": -2.9, "by_charge_with_fermi_level_at_valence_band_top_eV": {"+7": -17.18}}, "rev-vdW-DF2": {"program": "VASP, shifted towards our DFT code", "charge": 7, "energy_eV": -1.11}, "agreement": {"on_the_sign": "they agree", "spread_eV": 1.79, "spread_as_percent_of_the_mean_size": 87}}, "explaining_quantities": {"about": "These are for the first supercell, and the charges that came out stable, except those whose energy is only an estimate. Each functional relaxes from the last one's structure, and stops once it's predicted to gain under 8 meV more (16 in r²SCAN, after its first step), so distances may be a few hundredths of an Å off its own minimum, or still the last one's. One k-point can split bonds that should be equal, by as much as 6% for a soft centre in a narrow gap, and so a splitting of that size doesn't show a real distortion. A guest's move off its site may be false too. Orbitals are Kohn–Sham ones at the supercell's one k-point, which misses the band edges, and count from that functional's own valence-band top with no correction for the cell's charge, so they aren't transition levels. The nearest atoms needn't all be bonded.", "host_band_edges_on_r²SCAN's_structure_with_the_mean_potentials_aligned": {"r²SCAN": {"valence_band_top_eV": 0.0, "conduction_band_bottom_eV": 3.01}, "HSE06": {"valence_band_top_eV": -0.7, "conduction_band_bottom_eV": 3.36}}, "host_static_permittivity_in_r²SCAN_principal_values": [17.1, 30.3, 58.0], "r²SCAN": {"moments_and_shares": "within VASP's atomic spheres", "nearest_atoms_of_the_replaced_atom_Å": {"Nb": [1.93, 1.93]}, "by_charge": {"+7": {"nearest_atoms_Å": {"O": [1.53, 1.54, 1.6]}, "guest_off_its_site_Å": 2.3, "largest_move_of_a_host_atom_Å": 2.07, "the_cell's_moment_μB": 0, "highest_filled_orbital": {"eV": -0.06, "percent_on_the_guest": 0}, "lowest_empty_orbital": {"eV": 3.07, "percent_on_the_guest": 0}}, "+5": {"nearest_atoms_Å": {"O": [1.6, 1.66]}, "guest_off_its_site_Å": 1.89, "largest_move_of_a_host_atom_Å": 0.58, "the_cell's_moment_μB": 0, "highest_filled_orbital": {"eV": 0.44, "percent_on_the_guest": 20}, "lowest_empty_orbital": {"eV": 3.04, "percent_on_the_guest": 0}}, "+4": {"nearest_atoms_Å": {"O": [1.65]}, "guest_off_its_site_Å": 1.91, "largest_move_of_a_host_atom_Å": 0.56, "percent_of_the_trapped_carrier_on_the_guest": 1}, "-1": {"nearest_atoms_Å": {"Nb": [2.32, 2.33], "O": [2.71, 2.72]}, "guest_off_its_site_Å": 0.66, "largest_move_of_a_host_atom_Å": 0.2, "the_cell's_moment_μB": 0, "highest_filled_orbital": {"eV": 1.63, "percent_on_the_guest": 30}, "lowest_empty_orbital": {"eV": 3.05, "percent_on_the_guest": 1}}}}, "HSE06": {"moments_and_shares": "Hirshfeld's and Voronoi's, in our DFT code", "nearest_atoms_of_the_replaced_atom_Å": {"Nb": [1.91, 1.9]}, "by_charge": {"+7": {"is_settled": false, "nearest_atoms_Å": {"O": [1.54, 1.55, 1.57]}, "guest_off_its_site_Å": 2.18, "largest_move_of_a_host_atom_Å": 2.09, "the_cell's_moment_μB": 0, "highest_filled_orbital": {"eV": -0.12, "percent_on_the_guest": 0}, "lowest_empty_orbital": {"eV": 4.28, "percent_on_the_guest": 0}}, "+4": {"is_settled": false, "nearest_atoms_Å": {"O": [1.6, 1.63]}, "guest_off_its_site_Å": 2.03, "largest_move_of_a_host_atom_Å": 0.53, "the_cell's_moment_μB": 1, "moment_on_the_guest_μB": 0.02, "highest_filled_orbital": {"eV": 3.0, "percent_on_the_guest": 2}, "lowest_empty_orbital": {"eV": 4.3, "percent_on_the_guest": 0}}, "-1": {"is_settled": false, "nearest_atoms_Å": {"Nb": [2.31, 2.32], "O": [2.78, 2.8]}, "guest_off_its_site_Å": 0.71, "largest_move_of_a_host_atom_Å": 0.18, "the_cell's_moment_μB": 0, "highest_filled_orbital": {"eV": 2.11, "percent_on_the_guest": 44}, "lowest_empty_orbital": {"eV": 4.16, "percent_on_the_guest": 4}}}}, "DD-RSH-CAM": {"moments_and_shares": "Hirshfeld's and Voronoi's, in our DFT code", "nearest_atoms_of_the_replaced_atom_Å": {"Nb": [1.9, 1.9]}, "by_charge": {"+7": {"is_settled": false, "nearest_atoms_Å": {"O": [1.53, 1.54, 1.55]}, "guest_off_its_site_Å": 2.12, "largest_move_of_a_host_atom_Å": 2.1, "the_cell's_moment_μB": 0, "highest_filled_orbital": {"eV": -0.13, "percent_on_the_guest": 0}, "lowest_empty_orbital": {"eV": 5.06, "percent_on_the_guest": 0}}, "+4": {"is_settled": false, "nearest_atoms_Å": {"O": [1.62]}, "guest_off_its_site_Å": 2.07, "largest_move_of_a_host_atom_Å": 0.57, "the_cell's_moment_μB": 1, "moment_on_the_guest_μB": 0.01, "highest_filled_orbital": {"eV": 3.13, "percent_on_the_guest": 2}, "lowest_empty_orbital": {"eV": 5.08, "percent_on_the_guest": 0}}, "-1": {"is_settled": false, "nearest_atoms_Å": {"Nb": [2.31, 2.32], "O": [2.83, 2.85]}, "guest_off_its_site_Å": 0.7, "largest_move_of_a_host_atom_Å": 0.16, "the_cell's_moment_μB": 0, "highest_filled_orbital": {"eV": 2.46, "percent_on_the_guest": 46}, "lowest_empty_orbital": {"eV": 4.94, "percent_on_the_guest": 4}}}}}, "structure": {"host": {"relaxed_in": "r²SCAN", "relaxed_by": "our DFT code", "cell": {"a": 12.795, "b": 4.893, "c": 5.577, "beta": 104.55}, "sites": [["Nb", "8f", 0.1403, 0.2423, 0.2512], ["O", "4e", 0, 0.1056, 0.25], ["O", "8f", 0.1099, 0.4453, 0.9734], ["O", "8f", 0.2055, 0.07, 0.6279]], "starting_structure": "a measured one from the Crystallography Open Database"}, "defect_in_r²SCAN": {"supercell_vectors_Å": [[6.397, -7.339, 0.03], [-7.823, -2.446, 5.362], [-4.971, -7.339, -5.421]], "the_16_nearest_atoms_from_the_guest_by_charge_Å": {"+7": [["O", -0.82, 0.77, -1.01], ["O", 1.29, 0.71, 0.4], ["O", 0.2, -1.42, -0.55], ["O", -0.55, -0.21, 1.48], ["O", -2.59, -0.87, 0.05], ["Nb", 1.55, 0.0, 2.48], ["O", 2.26, -1.57, 1.51], ["O", 0.19, 3.13, -0.49], ["Nb", -1.78, -2.56, -0.74], ["Nb", -2.54, -0.18, 2.05], ["O", 1.99, 1.5, -2.13], ["Nb", 2.06, -2.49, -0.57], ["Nb", -1.6, 2.75, -0.95], ["Nb", 2.07, 2.53, -0.64], ["O", 2.99, -0.89, -1.22], ["O", 0.83, -0.78, -3.2]], "+5": [["O", -0.29, -0.72, -1.38], ["O", 1.39, -0.55, 0.59], ["O", -1.01, -1.01, 0.84], ["O", -0.15, 0.87, 2.33], ["O", -2.39, 1.02, 0.36], ["Nb", -1.39, 2.57, -0.3], ["Nb", -1.34, -2.59, -0.49], ["O", 0.5, -3.06, -0.25], ["Nb", 1.64, 0.3, 2.64], ["Nb", -2.03, 0.18, 2.41], ["O", -1.56, 1.62, -2.36], ["Nb", -0.56, 0.21, -3.24], ["O", 2.33, -1.43, -1.86], ["Nb", 2.31, -2.37, -0.31], ["O", 1.22, 0.87, -2.97], ["O", -2.98, -1.46, -1.05]], "+4": [["O", -0.28, -0.69, -1.4], ["O", 1.39, -0.51, 0.59], ["O", -1.0, -1.01, 0.84], ["O", -0.16, 0.89, 2.33], ["O", -2.42, 1.02, 0.38], ["Nb", -1.24, 2.51, -0.27], ["Nb", -1.31, -2.56, -0.51], ["Nb", 1.64, 0.31, 2.61], ["O", 0.52, -3.05, -0.29], ["Nb", -2.05, 0.21, 2.39], ["O", -1.53, 1.64, -2.35], ["Nb", -0.55, 0.24, -3.24], ["O", 2.33, -1.41, -1.87], ["O", 1.23, 0.9, -3.0], ["Nb", 2.36, -2.43, -0.35], ["O", -2.97, -1.45, -1.07]], "-1": [["Nb", -1.82, 1.45, -0.01], ["Nb", 1.82, 1.45, 0.03], ["O", -1.11, -2.11, -1.28], ["O", 1.1, -2.13, 1.3], ["O", 0.75, -0.25, -2.85], ["O", -0.73, -0.25, 2.85], ["O", 2.92, -0.13, -0.68], ["O", -2.93, -0.11, 0.68], ["Nb", -1.05, -0.92, -2.68], ["Nb", 1.06, -0.93, 2.7], ["O", 2.17, 0.55, 2.08], ["O", -2.16, 0.57, -2.09], ["O", 1.75, 2.37, -1.55], ["O", -1.06, 2.93, -1.17], ["O", -1.73, 2.38, 1.56], ["O", 1.07, 2.94, 1.17]]}}}, "notes": {"on all the methods": ["Charges from +7 to −1 were calculated, in a supercell of 70 atoms whose images lie 9.7 Å apart. There, at one mean-value k-point, away from Γ, VASP relaxed 317 defect structures with PBEsol, and then, with r²SCAN, the best at each charge that the defect held. A relaxation stops, often at its first step in the second functional, once it is predicted to gain under 4 meV more in the first or 8 meV in the second (16 after its first step), and that gain is counted. One that runs out of steps may have up to 50 meV left. The size correction (after Kumagai and Oba) uses a static permittivity of 17 to 58 by axis. Of the structures in PBEsol, 76 began from random distortions on the reported site, at charges of +7, +5, +4, +3, +2, 0 and −1, and four of these came to no usable end. Where PBEsol left other forms near the best there, the lowest few were relaxed in r²SCAN too. Last, 16 in PBEsol began from the best structure of a nearby charge, which led to a lower state at a charge of +1. That stage, with its finds carried to nearby charges, lowered the first supercell's own state by 0.25 eV at +1. Since the first supercell's size can decide between close structures, three more of them, at a charge of +7, were relaxed in r²SCAN in a larger one too. No clearly lower state came of that. Each of three sites of O had its own search through the charges. The numbers here are for the site O1, on which the defect costs least in PBEsol at a charge of −1.", "The levels on the other sites are only for information, and are from r²SCAN's energies in the first supercell, counted from HSE06's valence-band top. So a lower state on another site may have been missed.", "Only the nearest neighbours are listed, so longer bonds may be left out.", "An element's sites are numbered in the order in which the structure lists them.", "Every value leaves out spin–orbit coupling, which in r²SCAN hardly changes the host's gap.", "The host was relaxed with its symmetry kept. On a coarser k-mesh that both codes took, VASP's gap with the supercell's PAW files differs from our DFT code's in HSE06 by −0.085 eV (−2.1%), and in DD-RSH-CAM by −0.088 eV (−1.8%). The conduction-band bottom is set by our DFT code's gap, so depths below it from VASP's cells would change by as much against VASP's own.", "DD-RSH-CAM's share of exact exchange comes from the electronic permittivity in r²SCAN, and wasn't made self-consistent. Fitted to the screening in the random-phase approximation on r²SCAN's bands, its inverse range is 1.41 Å⁻¹.", "The search can still miss a lower structure. In 91 settled defects of a random sample, twelve further random starting structures at each charge that they held lowered the least energy at some Fermi level by over 0.1 eV in 11, in r²SCAN's first supercell. The median of those falls was 0.4 eV (17% of the gap), and the largest 1.9 eV. Counting unstable charges too, 27 of 424 states fell by over 0.1 eV. This record's values include no such further random structures.", "At a charge of +1, the search's last stage replaced its earlier state, for a gain of under 0.5 eV. That earlier state could still be the lower in a larger supercell or a hybrid.", "To scale any error here, 0.1 eV is 2.5% of this crystal's gap in HSE06. The tests and other runs of ours that the methods' notes cite mostly used earlier builds of the programs."], "on r²SCAN": ["Aligned by the mean electrostatic potential, HSE06's valence-band top lies 0.70 eV below r²SCAN's, and its conduction-band bottom 0.35 eV above r²SCAN's, whose gap is 3.01 eV with the supercell's settings. Unless it is said below, a deep level stays put while those edges move, so its depth changes by that edge's shift.", "With r²SCAN, VASP also relaxed the states that are stable or nearly so in a larger supercell, of 168 atoms whose images lie 12.8 Å apart, and corrected them likewise. That changed their energies by +1.14 eV at +7, +0.42 eV at +6, +0.38 eV at +5, +0.19 eV at +4, +0.28 eV at +4 with the electron trapped, +0.08 eV at +3, +0.14 eV at +2, +0.19 eV at +1, +0.01 eV at 0 and −0.01 eV at −1. The results include those changes, while the structures and the relaxation that follows a capture are the first cell's. Any other charge takes the change of the nearest one that was repeated without a trapped carrier. Counting from the valence-band top, the first cell alone gave (+7/−1) unsettled at 3.41 eV. A still larger cell might move (+5/+4) and the formation energy by up to as much again, either way.", "The level (+7/+5) is where those two charges cross, but the charge +6 may be stable between them, since its electron might trap itself in so polar a crystal, and no distortion that would trap it was calculated. The charge of +5 may not be stable at all, since the state at a charge of +6 may lie lower. At the level (+5/+4) the electron is localised on a single Nb (one with 5 O neighbours). Its energy is taken from the orbital that it fills, in the distorted cell with that orbital empty, since r²SCAN would spread it out, and moves with the conduction-band bottom from r²SCAN to HSE06. The level (+4/−1) takes more than one electron at once (negative U), and there the charge +3 lies 0.25 eV higher, +2 lies 0.19 eV higher, +1 lies 0.32 eV higher and 0 lies 0.34 eV higher.", "At a charge of −1, it has 2 Nb at 2.33 Å and 2 O at 2.72 Å, where O had 2 Nb at 1.91 Å, and lies 0.7 Å off the site. At a charge of +4 the defect has the localised electron. 56% of its orbital is on one Nb, with 8% on another Nb nearby. The first Nb's 5 bonds to O, of 1.80 to 2.27 Å, lengthen by between 0.00 and 0.16 Å. The Nb moves 0.19 Å relative to those neighbours.", "At a charge of −1 the defect can capture a hole from the valence-band top, which frees 3.00 eV. The atoms then move, by 5.2 amu^½ Å in mass-weighted distance, and give 0.92 eV to phonons, so the emission peaks at 2.07 eV. Of that relaxation, 0.27 eV is the correction for the cell's size, mostly for the ions' polarisation beyond it. The motion and its forces are only those within the cell. Any error in HSE06's gap passes into these energies. So this capture's relaxation probably includes a step from one well to another, which one pair of parabolas doesn't describe, and no phonon energy, Huang–Rhys factor, barrier or width is given. This capture is at the level (0/−1), 3.00 eV above the valence-band top and 1.06 eV below the conduction-band bottom. That isn't among the levels above, since the state at a charge of 0 misses being stable by 0.34 eV where it comes nearest. In that state, with one unpaired electron and 46% of the atoms' spin on one Nb, it has 1 O at 1.65 Å, where O had 2 Nb at 1.91 Å (of which 2 Nb are now 2.39 to 2.43 Å away), and lies 0.9 Å off the site. The hole is taken from its band's edge, though by this method it first traps itself in this crystal, by 0.42 eV, which would lower the zero-phonon line by as much. In our tests of an earlier version of this method in GaN, emission peaks were 0.15 to 0.9 eV too low, or 4 to 26% of its gap.", "At a charge of +7 the correction for the cell's size is 2.4 eV. It takes the charge as a point, and hasn't been tested here at so high a charge, so what rests on that state is less sure than usual.", "These further numbers aren't settled. By r²SCAN's own states, at +7, +6, +5, +4, +3, +2, +1, 0 and −1, without the trapped one, (+7/+6) lies 0.56 eV inside the conduction band.", "O₂ is taken as no richer than at 1000 K and 1 bar, and all else is at 0 K. With the Fermi level less than 2.65 eV above the valence-band top its energy is below zero, so it would form until it had pushed the Fermi level back.", "The size correction reaches 2.4 eV in the first supercell, so the energy at a charge of +7 is less sure. In such a compound of Nb, HSE06's gap may be too wide as well as too narrow, and the levels' depths err with it. The edges' error also passes into the formation energies of charged states, and of those with a shallow or localised carrier.", "The chemical potentials rest on energies at 0 K in r²SCAN, by our DFT code, of the elements, the host and any competing phases, each relaxed within its symmetry and searched for lower magnetic states in small cells. Those phases were picked from lists of known and predicted crystals by earlier calculations and learned potentials' estimates, so one may have been missed. Unmeasured cells that seem to be only the host with a little of the guest weren't counted.", "At a charge of +7 it has moved so far that it is really an interstitial beside a vacancy."], "on HSE06": ["Our DFT code then relaxed the perfect cell and eleven of the defect's structures in HSE06, on the same lattice. The perfect cell's atoms moved by up to 0.11 Å, which gained 1.05 eV, and the defect's structures were given the same moves beforehand. The valence-band top and the gap of 4.08 eV are HSE06's by our DFT code for the crystal's own cell, whose atoms were relaxed likewise, but on a k-mesh and with its symmetry kept. That widened the gap by 0.02 eV.", "At each structure's end our DFT code searched for a lower electronic state, with the net spin free. The atoms were held in that search, so it can miss a state that is lower only once they have moved. For the states that count it found none more than 0.03 eV lower.", "With r²SCAN, VASP also relaxed the states that are stable or nearly so in a larger supercell, of 168 atoms whose images lie 12.8 Å apart, and corrected them likewise. That changed their energies by +1.14 eV at +7, +0.42 eV at +6, +0.38 eV at +5, +0.28 eV at +4, +0.08 eV at +3, +0.14 eV at +2, +0.19 eV at +1, +0.01 eV at 0 and −0.01 eV at −1. HSE06 wasn't run in that cell, and its energies at those charges are given the same changes. A still larger cell might move a level by up to as much again, either way. Any other charge takes the change of the nearest one that was repeated without a trapped carrier. Where its own electron is spread and not trapped, that state takes the change of the one without it.", "As the Fermi level rises through the gap, the defect's charge seems to go from +7 to +4, then −1. (+7/+4) isn't settled: at a charge of +6, its electron might trap itself in so polar a crystal, and no distortion that would trap it was calculated. Whatever that state's energy, the charges +7 and +5 cross 3.28 eV above the valence-band top and 0.80 eV below the conduction-band bottom. The charge of +4 may not be stable at all, since the state at a charge of +6 may lie lower. (+4/−1) lies 3.42 eV above the valence-band top and 0.66 eV below the conduction-band bottom. It takes more than one electron at once (negative U), and there the charge +3 lies 0.58 eV higher, +2 lies 0.59 eV higher, +1 lies 0.82 eV higher and 0 lies 0.60 eV higher.", "That study's energy at a charge of +4 isn't plain r²SCAN's, whose self-interaction tends to spread a carrier. The trapped electron's energy is taken from its orbital, as calculated in the same structure without that carrier.", "At a charge of −1, it has 2 Nb at 2.32 Å and 2 O at 2.79 Å, where O had 2 Nb at 1.89 Å, and lies 0.7 Å off the site.", "At a charge of +3 it can rearrange, but the best such structure that was found misses being stable by 0.58 eV where it comes nearest: it has 2 O at 1.61 Å, where O had 2 Nb at 1.89 Å (of which 2 Nb are now 2.67 to 2.90 Å away), and lies 1.3 Å off the site.", "The defect's own relaxation in HSE06 gained 0.92 eV at +7, 0.58 eV at +6, 0.59 eV at +5, 0.77 eV at +4, 0.47 eV at +3, 0.49 eV at +2, 0.47 eV at +1, 0.28 eV at 0 and 0.08 eV at −1. With self-interaction taken out, the study in r²SCAN traps an electron 0.87 eV from the conduction-band bottom, at a charge of +4. Methods can differ by half an eV or more on such a carrier, even on one structure.", "At a charge of +7 the correction for the cell's size is 1.3 eV. It takes the charge as a point, and hasn't been tested here at so high a charge, so what rests on that state is less sure than usual.", "These further numbers aren't settled. By HSE06's own states, at +7, +6, +5, +4, +3, +2, +1, 0 and −1, (+7/+4) lies 0.81 eV below the conduction-band bottom, and (+7/+6) lies 0.86 eV inside the conduction band.", "In such a compound of Nb, HSE06's gap may be too wide as well as too narrow, and the levels' depths err with it.", "At a charge of +4 and +7 it has moved so far that it is really an interstitial beside a vacancy."], "on DD-RSH-CAM": ["Our DFT code then relaxed the perfect cell and eleven of the defect's structures in DD-RSH-CAM, on the same lattice. The perfect cell's atoms moved by up to 0.15 Å, which gained 1.88 eV, and the defect's structures were given the same moves beforehand. The valence-band top and the gap of 4.82 eV are DD-RSH-CAM's by our DFT code for the crystal's own cell, whose atoms were relaxed likewise, but on a k-mesh and with its symmetry kept. That hardly changed the gap. DD-RSH-CAM's share of exact exchange falls from 100% at short range to 18% at long range, which is the inverse of the crystal's electronic permittivity, and is half way between at 0.3 Å. Where a band edge is made of d levels whose shell isn't full, DD-RSH-CAM's gap can be far too wide: by 1 to 3 eV in the monoxides from MnO to NiO (Liu et al., 2020, J. Phys.: Condens. Matter 32, 015502). In our tests it is 0.7 eV too wide in TiO₂, whose shell is empty, and in LiCoO₂, whose cobalt has no moment, it is 6.5 eV where HSE06 gives 4.2.", "At each structure's end our DFT code searched for a lower electronic state, with the net spin free. The atoms were held in that search, so it can miss a state that is lower only once they have moved. For the states that count it found none more than 0.03 eV lower.", "With r²SCAN, VASP also relaxed the states that are stable or nearly so in a larger supercell, of 168 atoms whose images lie 12.8 Å apart, and corrected them likewise. That changed their energies by +1.14 eV at +7, +0.42 eV at +6, +0.38 eV at +5, +0.28 eV at +4, +0.08 eV at +3, +0.14 eV at +2, +0.19 eV at +1, +0.01 eV at 0 and −0.01 eV at −1. DD-RSH-CAM wasn't run in that cell, and its energies at those charges are given the same changes. A still larger cell might move a level by up to as much again, either way. Any other charge takes the change of the nearest one that was repeated without a trapped carrier. Where its own electron is spread and not trapped, that state takes the change of the one without it.", "As the Fermi level rises through the gap, the defect's charge seems to go from +7 to +4, then −1. (+7/+4) isn't settled: at a charge of +6, its electron might trap itself in so polar a crystal, and no distortion that would trap it was calculated. Whatever that state's energy, the charges +7 and +5 cross 4.00 eV above the valence-band top and 0.82 eV below the conduction-band bottom. The charge of +4 may not be stable at all, since the state at a charge of +6 may lie lower. (+4/−1) isn't settled: at a charge of +3, a further electron may well be held like the one before it, but this method can't show by how much. Whatever that state's energy, the charges +4 and +2 cross 4.38 eV above the valence-band top and 0.44 eV below the conduction-band bottom. The charge of −1 may not be stable at all, since the state at a charge of +3 may lie lower.", "That puts (+5/+4) 0.87 eV and (+4/−1) 0.72 eV below HSE06's conduction-band bottom. That study's energy at a charge of +4 isn't plain r²SCAN's, whose self-interaction tends to spread a carrier. The trapped electron's energy is taken from its orbital, as calculated in the same structure without that carrier.", "At a charge of −1, it has 2 Nb at 2.32 Å, where O had 2 Nb at 1.89 Å, and lies 0.7 Å off the site.", "The defect's own relaxation in DD-RSH-CAM gained 1.72 eV at +7, 1.13 eV at +6, 1.19 eV at +5, 1.37 eV at +4, 0.98 eV at +3, 1.02 eV at +2, 0.95 eV at +1, 0.53 eV at 0 and 0.14 eV at −1. With self-interaction taken out, the study in r²SCAN traps an electron 0.87 eV from the conduction-band bottom, at a charge of +4. Methods can differ by half an eV or more on such a carrier, even on one structure.", "At a charge of +7 the correction for the cell's size is 1.3 eV. It takes the charge as a point, and hasn't been tested here at so high a charge, so what rests on that state is less sure than usual.", "These further numbers aren't settled. By DD-RSH-CAM's own states, at +7, +6, +5, +4, +3, +2, +1, 0 and −1, (+7/+4) lies 0.91 eV below the conduction-band bottom, (+4/−1) lies 0.80 eV below the conduction-band bottom, (+4/+3) lies 0.01 eV inside the conduction band and (+7/+6) lies 0.96 eV inside the conduction band.", "At a charge of +4 and +7 it has moved so far that it is really an interstitial beside a vacancy."]}, "run_times": ["HSE06 single point, with a search for lower states, in our DFT code (70 atoms): 276 s on 8 vCPUs (AMD EPYC).", "HSE06 relaxation, with a search for lower states, in our DFT code, 12 runs (70 atoms): 216 to 3,183 s each on 8 vCPUs (AMD EPYC, Intel Xeon).", "HSE06 band edges of the host in our DFT code (14 atoms): 23 s on 16 vCPUs (AMD EPYC).", "HSE06 relaxation of the host's own cell in our DFT code (14 atoms): 71 s on 8 vCPUs (AMD EPYC).", "HSE06 band edges of the host in our DFT code (14 atoms): 105 s on 8 vCPUs (Intel Xeon).", "DD-RSH-CAM single point, with a search for lower states, in our DFT code (70 atoms): 458 s on 8 vCPUs (AMD EPYC).", "DD-RSH-CAM relaxation, with a search for lower states, in our DFT code, 12 runs (70 atoms): 336 to 7,703 s each on 8 vCPUs (AMD EPYC, Intel Xeon).", "DD-RSH-CAM band edges of the host in our DFT code (14 atoms): 26 s on 16 vCPUs (AMD EPYC).", "DD-RSH-CAM relaxation of the host's own cell in our DFT code (14 atoms): 243 s on 8 vCPUs (Intel Xeon).", "DD-RSH-CAM band edges of the host in our DFT code (14 atoms): 176 s on 8 vCPUs (Intel Xeon).", "HSE06 single point of a reference in our DFT code, 2 runs (2 to 4 atoms): 10 to 20 s each on 8 vCPUs (AMD EPYC).", "r²SCAN single point, with a search for lower states, in our DFT code, 5 runs (70 atoms): 37 to 101 s each on 8 vCPUs (AMD EPYC, Intel Xeon).", "r²SCAN single point of a reference in our DFT code, 2 runs (2 to 4 atoms): 3 to 9 s each on 8 vCPUs (AMD EPYC)."]}